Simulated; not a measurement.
{"formula": "Sr12Co10O27", "space_group": "P1", "property": "electric field gradients and quadrupole couplings", "method": {"name": "r²SCAN+U (U = 2.3 eV on Co)", "program": "dft", "known_error": "In our tests on 74 crystals, none a known magnet or with a U, 83 quadrupole couplings lay typically 10% from the measured ones, but small ones can be far off, and in four salts with nearly degenerate d orbitals Fe's Mössbauer splittings were mostly 1.6 to 3 times too large."}, "notes": ["The gradients are for atoms at rest. Vzz is the tensor's principal value of largest size. A coupling is the size of eQVzz/h, for the isotope's tabulated quadrupole moment Q (Stone, IAEA, INDC(NDS)-0833, 2021). A site's number counts its element's sites in the structure's order.", "The gradients are those of the magnetic state, whose order, uneven filling of the orbitals or slight distortion can give a site a gradient or an asymmetry that the structure's symmetry forbids. Where it makes a site's atoms differ, the largest is given. An NQR line leaves out the hyperfine field of that order, which would split it.", "The remaining notes are on the crystal's structure and ground state.", "In our tests on oxides, the gap in r²SCAN with a U missed measured ones by 0.5 eV on average, and was about as often too wide as too narrow.", "r²SCAN+U can choose the wrong magnetic order, or give one to a crystal that really has none."], "caution": "Some of these results are doubtful; see the notes after them.", "structure": {"cell": {"a": 9.384, "b": 9.422, "c": 10.043, "alpha": 90.31, "beta": 117.68, "gamma": 119.58}, "sites": [["Sr", "1a", 0, 0, 0], ["Sr", "1a", 0.0051, 0.4994, 0.499], ["Sr", "1a", 0.187, 0.9157, 0.7448], ["Sr", "1a", 0.1836, 0.4097, 0.2489], ["Sr", "1a", 0.3546, 0.137, 0.5079], ["Sr", "1a", 0.374, 0.649, 0.0143], ["Sr", "1a", 0.4484, 0.5478, 0.7365], ["Sr", "1a", 0.465, 0.055, 0.2408], ["Sr", "1a", 0.627, 0.2708, 0.0093], ["Sr", "1a", 0.6368, 0.7833, 0.4992], ["Sr", "1a", 0.8191, 0.6968, 0.2562], ["Sr", "1a", 0.8214, 0.1841, 0.7461], ["Co", "1a", 0.0343, 0.6674, 0.0599], ["Co", "1a", 0.2176, 0.2524, 0.8336], ["Co", "1a", 0.2221, 0.7573, 0.3379], ["Co", "1a", 0.4066, 0.3446, 0.1238], ["Co", "1a", 0.4142, 0.849, 0.6267], ["Co", "1a", 0.6022, 0.4417, 0.4131], ["Co", "1a", 0.6045, 0.9423, 0.9163], ["Co", "1a", 0.7936, 0.5439, 0.6909], ["Co", "1a", 0.8227, 0.0452, 0.2128], ["Co", "1a", 1.0014, 0.1475, 0.5358], ["O", "1a", 0.1133, 0.3567, 0.6903], ["O", "1a", 0.1258, 0.8725, 0.2023], ["O", "1a", 0.1596, 0.3112, 0.9812], ["O", "1a", 0.1656, 0.8128, 0.4823], ["O", "1a", 0.2848, 0.7085, 0.1919], ["O", "1a", 0.2869, 0.2105, 0.6931], ["O", "1a", 0.3015, 0.1351, 0.9798], ["O", "1a", 0.307, 0.6416, 0.4789], ["O", "1a", 0.3432, 0.7419, 0.7685], ["O", "1a", 0.3442, 0.2417, 0.272], ["O", "1a", 0.4778, 0.4522, 0.9816], ["O", "1a", 0.4798, 0.9542, 0.4807], ["O", "1a", 0.5118, 0.5509, 0.2694], ["O", "1a", 0.521, 0.0605, 0.7715], ["O", "1a", 0.5343, 0.9839, 0.0565], ["O", "1a", 0.5391, 0.4902, 0.5593], ["O", "1a", 0.6567, 0.3799, 0.2692], ["O", "1a", 0.6606, 0.8818, 0.768], ["O", "1a", 0.7095, 0.838, 0.06], ["O", "1a", 0.71, 0.3383, 0.5707], ["O", "1a", 0.8219, 0.9435, 0.37], ["O", "1a", 0.8553, 0.6512, 0.5461], ["O", "1a", 0.8564, 0.1463, 0.0601], ["O", "1a", 0.9583, 0.5444, 0.1813], ["O", "1a", 0.9657, 0.047, 0.6878], ["O", "1a", 0.9941, 0.2504, 0.3775], ["O", "1a", 0.9726, 0.712, 0.8752]], "relaxed_in": "r²SCAN+U (U = 2.3 eV on Co)", "starting_structure": "a calculated one from the Materials Project"}, "values": {"sites": {"Sr1": {"Vzz_1e21_V_per_m2": 6.62, "asymmetry": 0.86, "isotope": "87Sr", "quadrupole_coupling_size_MHz": 48.8, "highest_NQR_line_MHz": 7.63}, "Sr2": {"Vzz_1e21_V_per_m2": 5.3, "asymmetry": 0.93, "isotope": "87Sr", "quadrupole_coupling_size_MHz": 39.1, "highest_NQR_line_MHz": 6.03}, "Sr3": {"Vzz_1e21_V_per_m2": 6.19, "asymmetry": 0.77, "isotope": "87Sr", "quadrupole_coupling_size_MHz": 45.7, "highest_NQR_line_MHz": 7.23}, "Sr4": {"Vzz_1e21_V_per_m2": 7.25, "asymmetry": 0.21, "isotope": "87Sr", "quadrupole_coupling_size_MHz": 53.5, "highest_NQR_line_MHz": 8.88}, "Sr5": {"Vzz_1e21_V_per_m2": 9.65, "asymmetry": 0.36, "isotope": "87Sr", "quadrupole_coupling_size_MHz": 71.2, "highest_NQR_line_MHz": 11.7}, "Sr6": {"Vzz_1e21_V_per_m2": 10.5, "asymmetry": 0.35, "isotope": "87Sr", "quadrupole_coupling_size_MHz": 77.3, "highest_NQR_line_MHz": 12.8}, "Sr7": {"Vzz_1e21_V_per_m2": 10.5, "asymmetry": 0.4, "isotope": "87Sr", "quadrupole_coupling_size_MHz": 77.3, "highest_NQR_line_MHz": 12.7}, "Sr8": {"Vzz_1e21_V_per_m2": 10.5, "asymmetry": 0.36, "isotope": "87Sr", "quadrupole_coupling_size_MHz": 77.2, "highest_NQR_line_MHz": 12.7}, "Sr9": {"Vzz_1e21_V_per_m2": 8.6, "asymmetry": 0.72, "isotope": "87Sr", "quadrupole_coupling_size_MHz": 63.4, "highest_NQR_line_MHz": 10.1}, "Sr10": {"Vzz_1e21_V_per_m2": 7.13, "asymmetry": 0.33, "isotope": "87Sr", "quadrupole_coupling_size_MHz": 52.6, "highest_NQR_line_MHz": 8.68}, "Sr11": {"Vzz_1e21_V_per_m2": 3.69, "asymmetry": 0.66, "isotope": "87Sr", "quadrupole_coupling_size_MHz": 27.2, "highest_NQR_line_MHz": 4.37}, "Sr12": {"Vzz_1e21_V_per_m2": 9.73, "asymmetry": 0.6, "isotope": "87Sr", "quadrupole_coupling_size_MHz": 71.8, "highest_NQR_line_MHz": 11.6}, "Co1": {"Vzz_1e21_V_per_m2": 6.72, "asymmetry": 0.93, "Vzz_axis": "at 28° to its shortest bond (to O)", "isotope": "59Co", "quadrupole_coupling_size_MHz": 68.3, "highest_NQR_line_MHz": 13.3}, "Co2": {"Vzz_1e21_V_per_m2": 1.27, "asymmetry": 0.81, "Vzz_axis": "at 61° to its shortest bond (to O)", "isotope": "59Co", "quadrupole_coupling_size_MHz": 12.9, "highest_NQR_line_MHz": 2.57}, "Co3": {"Vzz_1e21_V_per_m2": 3.61, "asymmetry": 0.16, "Vzz_axis": "at 70° to its shortest bond (to O)", "isotope": "59Co", "quadrupole_coupling_size_MHz": 36.7, "highest_NQR_line_MHz": 7.84}, "Co4": {"Vzz_1e21_V_per_m2": -1.52, "asymmetry": 0.61, "Vzz_axis": "at 13° to its shortest bond (to O)", "isotope": "59Co", "quadrupole_coupling_size_MHz": 15.5, "highest_NQR_line_MHz": 3.18}, "Co5": {"Vzz_1e21_V_per_m2": 0.97, "asymmetry": 0.52, "Vzz_axis": "at 72° to its shortest bond (to O)", "isotope": "59Co", "quadrupole_coupling_size_MHz": 9.87, "highest_NQR_line_MHz": 2.05}, "Co6": {"Vzz_1e21_V_per_m2": 2.36, "asymmetry": 0.18, "Vzz_axis": "at 32° to its shortest bond (to O)", "isotope": "59Co", "quadrupole_coupling_size_MHz": 24.0, "highest_NQR_line_MHz": 5.13}, "Co7": {"Vzz_1e21_V_per_m2": -1.22, "asymmetry": 0.87, "Vzz_axis": "at 23° to its shortest bond (to O)", "isotope": "59Co", "quadrupole_coupling_size_MHz": 12.4, "highest_NQR_line_MHz": 2.45}, "Co8": {"Vzz_1e21_V_per_m2": 7.97, "asymmetry": 0.56, "Vzz_axis": "at 32° to its shortest bond (to O)", "isotope": "59Co", "quadrupole_coupling_size_MHz": 80.9, "highest_NQR_line_MHz": 16.8}, "Co9": {"Vzz_1e21_V_per_m2": -8.49, "asymmetry": 0.15, "Vzz_axis": "at 71° to its shortest bond (to O)", "isotope": "59Co", "quadrupole_coupling_size_MHz": 86.2, "highest_NQR_line_MHz": 18.4}, "Co10": {"Vzz_1e21_V_per_m2": -8.08, "asymmetry": 0.88, "Vzz_axis": "at 21° to its shortest bond (to O)", "isotope": "59Co", "quadrupole_coupling_size_MHz": 82.0, "highest_NQR_line_MHz": 16.1}, "O1": {"Vzz_1e21_V_per_m2": -7.85, "asymmetry": 0.3, "isotope": "17O", "quadrupole_coupling_size_MHz": 4.86, "highest_NQR_line_MHz": 1.43}, "O2": {"Vzz_1e21_V_per_m2": -7.66, "asymmetry": 0.12, "isotope": "17O", "quadrupole_coupling_size_MHz": 4.74, "highest_NQR_line_MHz": 1.42}, "O3": {"Vzz_1e21_V_per_m2": -7.27, "asymmetry": 0.26, "isotope": "17O", "quadrupole_coupling_size_MHz": 4.5, "highest_NQR_line_MHz": 1.33}, "O4": {"Vzz_1e21_V_per_m2": -8.18, "asymmetry": 0.33, "isotope": "17O", "quadrupole_coupling_size_MHz": 5.06, "highest_NQR_line_MHz": 1.49}, "O5": {"Vzz_1e21_V_per_m2": -6.71, "asymmetry": 0.2, "isotope": "17O", "quadrupole_coupling_size_MHz": 4.15, "highest_NQR_line_MHz": 1.24}, "O6": {"Vzz_1e21_V_per_m2": -5.66, "asymmetry": 0.68, "isotope": "17O", "quadrupole_coupling_size_MHz": 3.5, "highest_NQR_line_MHz": 0.977}, "O7": {"Vzz_1e21_V_per_m2": -7.64, "asymmetry": 0.11, "isotope": "17O", "quadrupole_coupling_size_MHz": 4.73, "highest_NQR_line_MHz": 1.41}, "O8": {"Vzz_1e21_V_per_m2": -8.38, "asymmetry": 0.25, "isotope": "17O", "quadrupole_coupling_size_MHz": 5.19, "highest_NQR_line_MHz": 1.54}, "O9": {"Vzz_1e21_V_per_m2": -7.83, "asymmetry": 0.18, "isotope": "17O", "quadrupole_coupling_size_MHz": 4.85, "highest_NQR_line_MHz": 1.44}, "O10": {"Vzz_1e21_V_per_m2": -8.19, "asymmetry": 0.27, "isotope": "17O", "quadrupole_coupling_size_MHz": 5.07, "highest_NQR_line_MHz": 1.5}, "O11": {"Vzz_1e21_V_per_m2": -7.84, "asymmetry": 0.17, "isotope": "17O", "quadrupole_coupling_size_MHz": 4.85, "highest_NQR_line_MHz": 1.45}, "O12": {"Vzz_1e21_V_per_m2": -8.46, "asymmetry": 0.42, "isotope": "17O", "quadrupole_coupling_size_MHz": 5.24, "highest_NQR_line_MHz": 1.52}, "O13": {"Vzz_1e21_V_per_m2": -8.77, "asymmetry": 0.41, "isotope": "17O", "quadrupole_coupling_size_MHz": 5.43, "highest_NQR_line_MHz": 1.58}, "O14": {"Vzz_1e21_V_per_m2": -7.5, "asymmetry": 0.22, "isotope": "17O", "quadrupole_coupling_size_MHz": 4.64, "highest_NQR_line_MHz": 1.38}, "O15": {"Vzz_1e21_V_per_m2": -5.85, "asymmetry": 0.79, "isotope": "17O", "quadrupole_coupling_size_MHz": 3.62, "highest_NQR_line_MHz": 0.993}, "O16": {"Vzz_1e21_V_per_m2": -6.43, "asymmetry": 0.26, "isotope": "17O", "quadrupole_coupling_size_MHz": 3.98, "highest_NQR_line_MHz": 1.18}, "O17": {"Vzz_1e21_V_per_m2": -7.99, "asymmetry": 0.33, "isotope": "17O", "quadrupole_coupling_size_MHz": 4.94, "highest_NQR_line_MHz": 1.45}, "O18": {"Vzz_1e21_V_per_m2": -7.35, "asymmetry": 0.21, "isotope": "17O", "quadrupole_coupling_size_MHz": 4.55, "highest_NQR_line_MHz": 1.35}, "O19": {"Vzz_1e21_V_per_m2": -7.36, "asymmetry": 0.38, "isotope": "17O", "quadrupole_coupling_size_MHz": 4.56, "highest_NQR_line_MHz": 1.33}, "O20": {"Vzz_1e21_V_per_m2": -5.34, "asymmetry": 0.54, "isotope": "17O", "quadrupole_coupling_size_MHz": 3.3, "highest_NQR_line_MHz": 0.943}, "O21": {"Vzz_1e21_V_per_m2": -3.96, "asymmetry": 0.74, "isotope": "17O", "quadrupole_coupling_size_MHz": 2.45, "highest_NQR_line_MHz": 0.677}, "O22": {"Vzz_1e21_V_per_m2": -8.19, "asymmetry": 0.08, "isotope": "17O", "quadrupole_coupling_size_MHz": 5.07, "highest_NQR_line_MHz": 1.52}, "O23": {"Vzz_1e21_V_per_m2": -6.2, "asymmetry": 0.62, "isotope": "17O", "quadrupole_coupling_size_MHz": 3.84, "highest_NQR_line_MHz": 1.08}, "O24": {"Vzz_1e21_V_per_m2": -5.21, "asymmetry": 0.64, "isotope": "17O", "quadrupole_coupling_size_MHz": 3.22, "highest_NQR_line_MHz": 0.905}, "O25": {"Vzz_1e21_V_per_m2": -6.14, "asymmetry": 0.63, "isotope": "17O", "quadrupole_coupling_size_MHz": 3.8, "highest_NQR_line_MHz": 1.07}, "O26": {"Vzz_1e21_V_per_m2": -3.86, "asymmetry": 0.75, "isotope": "17O", "quadrupole_coupling_size_MHz": 2.39, "highest_NQR_line_MHz": 0.659}, "O27": {"Vzz_1e21_V_per_m2": 2.43, "asymmetry": 0.95, "isotope": "17O", "quadrupole_coupling_size_MHz": 1.5, "highest_NQR_line_MHz": 0.401}}}, "ground_state": {"method": "r²SCAN+U", "program": "dft", "energy_above_hull_meV_per_atom": 12, "magnetic_order": "ferrimagnetic"}, "notes_on_the_results": {"notes": ["By Löwdin's projections, Co10's d orbitals hold 7.15 electrons, and dxy + dx²−y² − (dxz + dyz)/2 − dz² is −0.19, with z along the axis of Vzz; Co8's d orbitals hold 7.08 electrons, and dxy + dx²−y² − (dxz + dyz)/2 − dz² is +0.51, with z along the axis of Vzz; Co9's d orbitals hold 7.16 electrons, and dxy + dx²−y² − (dxz + dyz)/2 − dz² is −0.33, with z along the axis of Vzz. These counts move charge from anions to cations, so they compare only between sites with like neighbours, and to about 0.03 electron. A positive imbalance makes Vzz more positive, but uneven p orbitals, which aren't counted, often outweigh it.", "Where the asymmetry is near 1, Vzz's sign and axis say little.", "The remaining notes are on the crystal's structure and ground state.", "Its opposed Co moments are equal, as in an antiferromagnet, and it counts as ferrimagnetic only because no symmetry relates their sites.", "The electrons with a U may settle in several states, and this is the lowest that a search found in this cell."]}, "run_times": {"this_property": ["r²SCAN+U single point with electric field gradients (49 atoms, 4×4×4 k-mesh, spin-polarised): 11 min on 16 vCPUs (AMD EPYC).", "r²SCAN+U single point (49 atoms, 4×4×4 k-mesh, spin-polarised): 14 min on 16 vCPUs (AMD EPYC).", "Together these used 6.7 vCPU-hours."]}}